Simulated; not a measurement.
{"series": "La in the voids of amorphous equal alloys of Zr", "what_changes": "the other metal", "about": "These values are gathered from the members' own records, and the series may have further members that aren't given here. A pair of members is compared in the methods that have both. The methods disagree on it if two put it in opposite orders, each by more than any stated margin, and it's otherwise too close to tell if one is within that margin. Signs are counted likewise. A percentage is null where the mean size is within the margin. Agreement between methods doesn't show that they're right.", "quantities": [{"quantity": "the mean solution energy of an extra atom that was put into a void, against its element, in eV", "methods_and_checks": ["Plane-wave PAW DFT, on paths that a learned potential proposed, in cells of 100 to 120 atoms that learned potentials quenched. The other methods are single points on them, and PBEsol's and RPBE's are scaled to their own volumes. This missed its check. In 16 scored cases in glasses of metals alone, the main method's mean barrier was on average 48% from the measured activation energy of diffusion (Hahn et al., 1987; Dörner and Mehrer, 1991; Sharma et al., 1994; Faupel et al., 2003; Rigoni et al., 2024), and too low in all, where our mark was 20%. So these single hops' barriers and rates shouldn't be taken for those of long-range diffusion. Changes between guests in one glass were off by a mean of 0.18 eV, or 65% of their measured size, and 8 of the 8 over 0.3 eV had the right sign. Ag's mean barrier in CuZr was 32% over a doubtful measurement that we had set aside beforehand. No solution energy was checked. Sites differ, so in nitrides and carbides a case's mean solution energy has a standard error of about 0.24 eV (34% of its typical size), and its mean barrier one of 0.23 eV (18%). In other hosts those are 0.16 eV (26%) and 0.18 eV (16%)."], "members": [{"member": "amorphous Co₅₀Zr₅₀"}, {"member": "amorphous Ni₅₀Zr₅₀", "note": "In 3 of 6 places it took a host atom's site. Its record has doubts on 2 of 6 places.", "r²SCAN": 1.1, "PBEsol": 1.03, "RPBE": 1.09}, {"member": "amorphous Cu₅₀Zr₅₀", "note": "In 5 of 6 places it took a host atom's site.", "r²SCAN": 1.29, "PBEsol": 1.21, "RPBE": 1.18}, {"member": "amorphous Ru₅₀Zr₅₀", "note": "In 4 of 6 places it took a host atom's site.", "r²SCAN": 1.29, "PBEsol": 1.08, "RPBE": 1.2}]}, {"quantity": "the mean barrier of the lowest single hop that was found from where it came to rest, in eV", "methods_and_checks": ["Plane-wave PAW DFT, on paths that a learned potential proposed, in cells of 100 to 120 atoms that learned potentials quenched. The other methods are single points on them, and PBEsol's and RPBE's are scaled to their own volumes. This missed its check. In 16 scored cases in glasses of metals alone, the main method's mean barrier was on average 48% from the measured activation energy of diffusion (Hahn et al., 1987; Dörner and Mehrer, 1991; Sharma et al., 1994; Faupel et al., 2003; Rigoni et al., 2024), and too low in all, where our mark was 20%. So these single hops' barriers and rates shouldn't be taken for those of long-range diffusion. Changes between guests in one glass were off by a mean of 0.18 eV, or 65% of their measured size, and 8 of the 8 over 0.3 eV had the right sign. Ag's mean barrier in CuZr was 32% over a doubtful measurement that we had set aside beforehand. No solution energy was checked. Sites differ, so in nitrides and carbides a case's mean solution energy has a standard error of about 0.24 eV (34% of its typical size), and its mean barrier one of 0.23 eV (18%). In other hosts those are 0.16 eV (26%) and 0.18 eV (16%)."], "members": [{"member": "amorphous Co₅₀Zr₅₀"}, {"member": "amorphous Ni₅₀Zr₅₀", "note": "In 3 of 6 places it took a host atom's site. Its record has doubts on 2 of 6 places.", "r²SCAN": 1.42, "PBEsol": 1.45, "RPBE": 1.36}, {"member": "amorphous Cu₅₀Zr₅₀", "note": "In 5 of 6 places it took a host atom's site.", "r²SCAN": 1.43, "PBEsol": 1.46, "RPBE": 1.34}, {"member": "amorphous Ru₅₀Zr₅₀", "note": "In 4 of 6 places it took a host atom's site.", "r²SCAN": 1.34, "PBEsol": 1.41, "RPBE": 1.33}]}, {"quantity": "the mean energy at that hop's top, against the guest's element, in eV", "methods_and_checks": ["Plane-wave PAW DFT, on paths that a learned potential proposed, in cells of 100 to 120 atoms that learned potentials quenched. The other methods are single points on them, and PBEsol's and RPBE's are scaled to their own volumes. This missed its check. In 16 scored cases in glasses of metals alone, the main method's mean barrier was on average 48% from the measured activation energy of diffusion (Hahn et al., 1987; Dörner and Mehrer, 1991; Sharma et al., 1994; Faupel et al., 2003; Rigoni et al., 2024), and too low in all, where our mark was 20%. So these single hops' barriers and rates shouldn't be taken for those of long-range diffusion. Changes between guests in one glass were off by a mean of 0.18 eV, or 65% of their measured size, and 8 of the 8 over 0.3 eV had the right sign. Ag's mean barrier in CuZr was 32% over a doubtful measurement that we had set aside beforehand. No solution energy was checked. Sites differ, so in nitrides and carbides a case's mean solution energy has a standard error of about 0.24 eV (34% of its typical size), and its mean barrier one of 0.23 eV (18%). In other hosts those are 0.16 eV (26%) and 0.18 eV (16%)."], "members": [{"member": "amorphous Co₅₀Zr₅₀"}, {"member": "amorphous Ni₅₀Zr₅₀", "note": "In 3 of 6 places it took a host atom's site. Its record has doubts on 2 of 6 places.", "r²SCAN": 2.52, "PBEsol": 2.48, "RPBE": 2.45}, {"member": "amorphous Cu₅₀Zr₅₀", "note": "In 5 of 6 places it took a host atom's site.", "r²SCAN": 2.71, "PBEsol": 2.67, "RPBE": 2.52}, {"member": "amorphous Ru₅₀Zr₅₀", "note": "In 4 of 6 places it took a host atom's site.", "r²SCAN": 2.63, "PBEsol": 2.49, "RPBE": 2.53}]}]}